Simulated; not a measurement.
{"step": "OH* → H* + O*", "covered_by": "O*, 10 in the cell, or 9.7 a nm²", "face": "Ir(111)", "about": "Part of a network of reactions for the thermal atomic layer deposition of Ir on itself. The slab was cut from the crystal at rev-vdW-DF2's lattice (a = 3.859 Å), and is 11.1 Å thick, with its lowest 67% of atoms held. In rev-vdW-DF2's tests of this slab with Cl, CO and an adatom, a finer k-mesh than the energies' moved an energy of adsorption by up to 0.02 eV (1.0%), a wider cell (where the site was the same) by 0.05 eV (2.3%), and more held layers by 0.06 eV (2.9%), where the percentages are of those energies' mean size.", "method": "Plane-wave PAW DFT in our DFT code. rev-vdW-DF2 made the structures and vibrations, from starts that learned potentials proposed, and r²SCAN+rVV10, optB88-vdW and RPBE are single points on those structures. optB88-vdW is close kin to rev-vdW-DF2, so their agreement shows little. RPBE has no dispersion, so it binds large fragments too weakly, to the slab and to each other. A star marks what is adsorbed. Energies are electronic, with no zero-point energy unless they say so. PET-MAD ran with D3 dispersion. The slab is Ir96, with its lowest 64 atoms held, in a cell of 1.03 nm² by 27.5 Å, with a dipole correction. Its k-mesh is 2×2 shifted for structures and 3×3 shifted for energies, which are extrapolated from a Gaussian smearing of 0.2 eV. Each energy had a search for lower electronic states. rev-vdW-DF2's also tested for a magnet, and the other methods have spin only where it found one. In a bond or a structure the slab's atoms are marked (s) and the layer's (l), and z is from the slab's highest atom under the layer alone. Atoms count as bonded within 1.22 times the sum of their covalent radii plus 0.1 Å, and hollows of different stacking aren't told apart. Wavenumbers are with the slab held still, so by the reduced mass the stretch of a bond to one of its atoms is too low, by up to about half where that atom is much the lighter. The layer is held still too, so the stretch of a heavy atom's bond to one of its light atoms can be several times too low. The layer's copies are spectators, and whatever the equation names is added to them. Every structure has that same count, which stay whole on the slab but are arranged anew, and its energy is taken against the layer alone, as its own search arranged it, which needn't be the lowest way. What is added can squeeze the spectators into the rest of a small cell, which can cost more than on a wide face at this coverage. Only a metal atom that is added, bare or in a complex, may bond to spectators, and not if one of its ligands is their like. Any other bond to one counts as another species, and so as another step. Whether such a layer would form, or last at a process's temperature, isn't tested here. Each reactant and product is at its lowest found, in a cell of its own with the whole layer.", "the_layer_alone_in_rev-vdW-DF2": {"copies_by_their_bonds": {"O to 3 Ir": 10}}, "search": "The learned potential PET-MAD began 18 scans and 40 guesses with the bonds half made, tried tops in 64 further arrangements of the spectators, and refined the lowest. DFT tried 2 of its lowest paths, and a lower one may exist. Moves between sites, of the spectators too, are taken to be faster than the step.", "known_errors": ["Against 15 barriers of small molecules on Ru, Rh, Ir and NiAl, derived from measurements (three are those of functionals that match molecular beams, one of them RPBE), the mean absolute error was 0.41 eV (46% of the mean size) in rev-vdW-DF2, 0.50 (55%) in r²SCAN+rVV10, 0.35 (39%) in optB88-vdW and 0.16 (18%) in RPBE. On average rev-vdW-DF2 put the 7 from the gas 0.56 eV (77%) too low, the 5 splittings on the surface 0.29 eV (31%) too low and the 3 recombinations 0.28 eV (22%) too high. In rev-vdW-DF2, 29 differences between them of over 0.2 eV (0.87 on average) were 58% off, and 86% had the right sign. So rev-vdW-DF2 missed our pass mark (0.2 eV and 25%, with differences under 50% off and 85% right in sign). RPBE met it. Trends between faces are barely tested. No measured case had a halogen, a precursor or a large ligand, or was on Mo or a silicide.", "That check is of clean faces. Among spectators only two values were checked, water's binding among O on Ru and CO's barrier to burning among O on Rh (with 0.44 of a layer, against the measured 0.5), and the mean absolute error was 0.18 eV (20% of the mean size) in rev-vdW-DF2, 0.33 (37%) in r²SCAN+rVV10, 0.18 (21%) in optB88-vdW and 0.27 (30%) in RPBE. These are too few for a pass.", "A lower arrangement may exist. A fragment that is no step's reactant has seldom had such a start.", "Of 161 random states and tops on covered faces, a search twice as long from another seed found one lower by over 0.1 eV for 29 (18%), by 1.12 eV at most, and only a higher one for 25. It found one for 1 of the 2 that had none.", "In 14 random cases with no spin in the narrower cells, VASP's r²SCAN+rVV10 gave the saddles' heights over their two ends within 0.008 eV of this program's on average (1.0% of their mean size), and 0.04 eV at worst."], "outcome": "The top is a saddle that was converged on DFT's forces, with a negative curvature along its mode. DFT relaxations from its two sides gave the structures before and after it. Those could stop at 0.05 eV/Å, so either may be a shelf and no true minimum.", "top_above_the_reactants_eV": {"covered": {"rev-vdW-DF2": 1.67, "r²SCAN+rVV10": 1.77, "optB88-vdW": 1.75, "RPBE": 1.85, "range": "0.18 eV, 10% of their mean size (0.10 eV without RPBE)"}, "clean": {"rev-vdW-DF2": 0.92, "r²SCAN+rVV10": 1.03, "optB88-vdW": 0.96, "RPBE": 0.97}}, "top_above_the_products_eV": {"covered": {"rev-vdW-DF2": 0.81, "r²SCAN+rVV10": 1.04, "optB88-vdW": 0.82, "RPBE": 0.74, "range": "0.30 eV, 35% of their mean size (0.23 eV without RPBE)"}, "clean": {"rev-vdW-DF2": 1.18, "r²SCAN+rVV10": 1.33, "optB88-vdW": 1.21, "RPBE": 1.17}}, "reaction_energy_eV": {"covered": {"rev-vdW-DF2": 0.85, "r²SCAN+rVV10": 0.73, "optB88-vdW": 0.93, "RPBE": 1.11, "range": "0.38 eV, 42% of their mean size (0.20 eV without RPBE)", "signs": "agree"}, "clean": {"rev-vdW-DF2": -0.26, "r²SCAN+rVV10": -0.29, "optB88-vdW": -0.25, "RPBE": -0.2}}, "rise_of_the_top_from_the_clean_face_eV": {"rev-vdW-DF2": 1.25, "r²SCAN+rVV10": 1.25, "optB88-vdW": 1.29, "RPBE": 1.34, "range": "0.09 eV, 7% of their mean size (0.04 eV without RPBE)", "signs": "agree"}, "rates": {"about": "By transition-state theory, at kT/h over the highest in free energy of the top and the two sides, with no tunnelling, diffusion or count of equivalent paths. Where two fragments meet, a constant is per site, and is to be multiplied by both coverages. The adsorbate's atoms vibrate harmonically on a rigid slab, with imaginary modes and those under 50 cm⁻¹ raised to that, which understates the entropy of what is loosely bound. They leave out the layer's own vibrations and the entropy of its arrangements.", "°C": [200, 300, 400], "forward": {"rev-vdW-DF2_zero_point_change_to_the_top_eV": -0.13, "rev-vdW-DF2_prefactor_over_the_top_at_300_°C_per_s": "1.5e+12", "log10_rate_constant_per_s": {"rev-vdW-DF2": [-4.2, -1.4, 0.6], "r²SCAN+rVV10": [-5.3, -2.2, -0.1], "optB88-vdW": [-5.1, -2.1, 0.0], "RPBE": [-6.1, -2.9, -0.7], "range": [1.9, 1.5, 1.3], "range_without_RPBE": [1.1, 0.8, 0.7]}}, "backward": {"rev-vdW-DF2_zero_point_change_to_the_top_eV": -0.07, "rev-vdW-DF2_prefactor_over_the_top_at_300_°C_per_s": "9.8e+12", "log10_rate_constant_per_s": {"rev-vdW-DF2": [5.0, 6.4, 7.4], "r²SCAN+rVV10": [2.6, 4.4, 5.7], "optB88-vdW": [4.9, 6.4, 7.4], "RPBE": [5.8, 7.1, 8.0], "range": [3.2, 2.7, 2.3], "range_without_RPBE": [2.4, 2.0, 1.7]}}}, "in_rev-vdW-DF2": {"apart": {"OH*": "O to 1 Ir", "H*": "H to 1 Ir", "O*": "O to 3 Ir"}, "along_the_path": {"before": {"eV_against_the_top_on_the_structures_mesh": -1.28, "parting_O1–H2_Å": 0.98, "bonded": "O to 2 Ir"}, "top": {"eV_against_the_top_on_the_structures_mesh": 0.0, "parting_O1–H2_Å": 1.6, "bonded": "O to 2 Ir; H to 1 Ir"}, "after": {"eV_against_the_top_on_the_structures_mesh": -0.57, "parting_O1–H2_Å": 2.4, "bonded": "O to 3 Ir; H to 1 Ir"}}, "at_the_top": {"bonds_to_the_slab_Å": {"O1–Ir(s)": [2.02, 2.07], "H2–Ir(s)": [1.66]}, "bader_charge_e": -0.54, "bader_charges_e": {"O1": -0.71, "H2": 0.17}, "work_function_eV": {"the_layer_alone": 6.36, "with_it": 6.51}, "wavenumbers_cm-1": "575i 306 392 570 626 1546", "to_the_nearest_spectators_Å": ["H2–O(l) 2.46", "O1–O(l) 2.90", "O1–O(l) 3.23"], "structure_Å": "O1 0.00 0.00 1.51; H2 0.00 1.60 1.39; Ir(s) -1.39 0.17 -0.01; Ir(s) 1.20 0.13 -0.11; Ir(s) -0.12 2.46 -0.02; O(l) -0.11 4.05 1.23; O(l) -2.81 -0.67 1.20; O(l) 1.20 -2.98 1.24"}}, "run_times": ["a search for a fragment's layers with the learned potential PET-MAD (114 atoms): 1,346 s on 16 vCPUs (AMD EPYC).", "anneals by molecular dynamics, and relaxations with a learned potential, and not DFT (106 atoms): 139 s on one shared H100.", "relaxations with a learned potential, and not DFT (106 atoms): 1 s on one shared H100.", "rev-vdW-DF2 relaxation of a slab in our DFT code, 5 runs (106 atoms): 68 to 238 s each on 16 vCPUs (AMD EPYC, Intel Xeon).", "rev-vdW-DF2 single point on a slab in our DFT code, with a search for lower electronic states, 3 runs (106 to 108 atoms): 48 to 432 s each on 16 vCPUs (AMD EPYC).", "a search for a fragment's poses with the learned potential PET-MAD (98 atoms): 75 s on 16 vCPUs (AMD EPYC).", "a search for a step's saddles with the learned potential PET-MAD, 2 runs (98 to 108 atoms): 627 to 1,359 s each on 16 vCPUs (AMD EPYC).", "a search for a fragment's poses among spectators with the learned potential PET-MAD (108 atoms): 222 s on 16 vCPUs (AMD EPYC).", "rev-vdW-DF2 search for a saddle and its ends in our DFT code, with the learned potential PET-MAD choosing the steps (108 atoms): 778 s on 16 vCPUs (AMD EPYC).", "r²SCAN+rVV10 single point on a slab in our DFT code, with a search for lower electronic states, 2 runs (106 to 108 atoms): 225 to 238 s each on 16 vCPUs (AMD EPYC).", "optB88-vdW single point on a slab in our DFT code, with a search for lower electronic states, 2 runs (106 to 108 atoms): 71 to 101 s each on 16 vCPUs (AMD EPYC).", "RPBE single point on a slab in our DFT code, with a search for lower electronic states, 2 runs (106 to 108 atoms): 48 to 66 s each on 16 vCPUs (AMD EPYC).", "rev-vdW-DF2 force constants of an adsorbate by finite differences in our DFT code (108 atoms): 426 s on 16 vCPUs (AMD EPYC)."]}